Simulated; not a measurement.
{"formula": "La2MgHfO6", "space_group": "P2_1/c", "property": "Seebeck coefficient against doping and temperature", "of": {"carriers": "electrons"}, "method": {"name": "Boltzmann equation at a constant relaxation time, on HSE06's bands with spin–orbit coupling, as our own script fitted them to its levels and r²SCAN's", "program": "The DFT code and BoltzTraP2 26.3.1", "known_error": "In our only tests with gaps over 1 eV in r²SCAN, on three oxides and TiCoSb, whose gaps reach 2.2 eV, it fell short of all 14 measured coefficients, typically by a third."}, "notes": ["BoltzTraP2 interpolated the bands from 308 k-points that symmetry leaves distinct, and misses further points near the edges by about 1 meV.", "Each mass is that of one parabolic band with as many electrons and the same conductivity or Seebeck coefficient.", "The values without an axis are for grains of all orientations side by side. In so low a symmetry the axes are the conductivity's principal ones, which are found anew at each doping and temperature.", "While one sign of carrier conducts, the coefficient depends on how the relaxation time changes with energy, and not on its length. The second set of values has scattering in proportion to the density of states, which in doped crystals missed measurements by more, nearly always falling short, and sometimes had the wrong sign.", "Doping only moves the Fermi level in the static crystal's bands, which is crude at 10²¹ per cm³. Phonon drag and polarons are left out, and whether the crystal can be so doped or so heated isn't calculated.", "The remaining notes are on the crystal's structure and ground state.", "The gap in r²SCAN is typically 20 to 30% too narrow, by our tests."], "caution": "Some of these results are doubtful; see the notes after them.", "structure": {"cell": {"a": 5.66, "b": 5.761, "c": 9.833, "beta": 124.92}, "sites": [["La", "4e", 0.2384, 0.0419, 0.7489], ["Mg", "2a", 0, 0, 0], ["Hf", "2d", 0.5, 0, 0.5], ["O", "4e", 0.1581, 0.2042, 0.451], ["O", "4e", 0.2443, 0.7079, 0.4484], ["O", "4e", 0.3463, 0.0296, 0.2516]], "relaxed_in": "r²SCAN", "starting_structure": "a calculated one from the Alexandria database"}, "values": {"seebeck_coefficient_microvolt_per_K": null}, "ground_state": {"method": "r²SCAN", "program": "dft", "energy_above_hull_meV_per_atom": 0, "magnetic_order": "none"}, "notes_on_the_results": {"notes": ["The fit to HSE06's levels misses by more than our check allows. So the figures are only a guide, and aren't counted as this crystal's values.", "The bands are r²SCAN's, corrected by a fit to HSE06's own levels at 62 k-points. Near the edges the fit misses a point that is left out of it by about 43 meV, on average.", "The bands have a gap of 6.16 eV, against a gap of 4.99 eV in r²SCAN with spin–orbit coupling. HSE06 places f bands only roughly, so these results would be unreliable if the narrow f bands of La lay near a band edge, which this calculation doesn't tell.", "Within 0.3 eV of their bottom, the conduction bands have minima at the zone-boundary point k = (0.5, 0, 0) (one valley), at a point near k = (0.43, 0, −0.85) (2 valleys, 0.20 eV higher) and at the zone-boundary point k = (0, 0.5, 0.5) (one valley, shared by 2 bands, 0.28 eV higher). Here k is in the reciprocal axes of the conventional cell. Near the conduction band's bottom the fit misses one of HSE06's own levels by 81 meV, so a valley there may be only the fit's, and the electrons' masses and coefficients may be well off. Valleys with a barrier of under 15 meV between them count as one.", "The highest power factor is sought among the dopings of 10¹⁷ to 10²¹ per cm³ that give the coefficient the carriers' own sign, and leave the Fermi level within 0.5 eV of the gap. At 300 K its coefficient is under 100 μV/K in size, so the carriers' own conduction of heat would leave a poor thermoelectric."]}, "run_times": {"this_property": ["r²SCAN+SOC single point with band energies, 8 runs (20 atoms, 36 k-points): from 21 s (bands at 8 k-points) to 94 s (bands at 58 k-points) on 16 vCPUs, summing to 6.6 min.", "Gaussian-process model of a hybrid's correction to the bands, 5 runs: 1 to 6 s each on 4 vCPUs (Intel Xeon), summing to 17 s.", "HSE06+SOC single point with band energies, 8 runs (20 atoms, 18 k-points, light settings): from 69 s to 2.2 min (both of those: bands at 6 k-points) on 32 vCPUs (Intel Xeon), summing to 15 min.", "BoltzTraP2, band interpolation and Boltzmann transport (20 atoms, 24 bands, 308 irreducible k-points): 21 s on 4 vCPUs (Intel Xeon).", "BoltzTraP2, band interpolation and search for valleys (20 atoms, 24 bands, 308 irreducible k-points): 11 s on 4 vCPUs (Intel Xeon).", "Together these used 9.6 vCPU-hours."]}}